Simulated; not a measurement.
{"formula": "Sr2RhTaO6", "space_group": "I4/m", "property": "point defect", "of": {"defect": "Rh vacancy"}, "method": {"name": "r²SCAN supercell at one k-point, searched from several starting structures in PBEsol, corrected for its size, and set against HSE06's band edges", "program": "VASP 6.6.1, with our DFT code for the band edges and the permittivity, and pydefect 0.10.1 for the correction", "known_error": "This sort of defect wasn't checked systematically, but donors' levels deeper than 0.1 eV were 0.4 eV from measured ones on average, and anion vacancies' 0.6 eV, and localised holes were up to 0.8 eV too deep; formation energies were 0.5 eV off for Schottky and Frenkel pairs, nearly all in halides, and a like calculation of neutral oxygen vacancies was 0.8 eV off."}, "notes": ["Charges from +1 to −3 were calculated, in a supercell of 60 atoms whose images lie 9.7 Å apart. There, at one mean-value k-point, away from Γ, VASP relaxed 24 defect structures with PBEsol, and then, with r²SCAN, the best at each charge that the defect held. A relaxation stops, often at its first step in the second functional, once it is predicted to gain under 4 meV more in the first or 8 meV in the second, and that gain is counted. One that runs out of steps may have up to 50 meV left. The size correction (after Kumagai and Oba) uses a static permittivity of 18 to 21 by axis.", "At a charge of −1 or above, the vacancy's holes can bond the anions around it in many ways. So further starting structures brought those anions together, or moved one towards the empty site. The most promising new structures, if any, were also relaxed in r²SCAN, and count where it finds them clearly lower. A still lower one isn't ruled out.", "In such a compound of Rh and Ta, HSE06's gap may be too wide as well as too narrow, and the levels' depths err with it. The edges' error also passes into the formation energies of charged states, and of those with a shallow or localised carrier.", "The remaining notes are on the crystal's structure and ground state.", "In our tests on compounds of Rh, Ir, Pd, Pt or Au with oxygen or a halogen, the gap in r²SCAN was typically 30 to 50% narrower than HSE06's, which may itself be too wide."], "caution": "Some of these results are doubtful; see the notes after them.", "structure": {"cell": {"a": 5.593, "c": 8.001}, "sites": [["Sr", "4d", 0, 0.5, 0.25], ["Rh", "2a", 0, 0, 0], ["Ta", "2b", 0, 0, 0.5], ["O", "4e", 0, 0, 0.2534], ["O", "8h", 0.2157, 0.2913, 0]], "relaxed_in": "r²SCAN", "starting_structure": "a calculated one, made by putting other elements into a structure from the Materials Project or the Crystallography Open Database and relaxing it with the learned potential PET-OMat"}, "values": {"host_band_gap_eV": 3.02, "stable_charges": [-1, -2, -3], "further_charges_may_be_stable": true, "transition_levels": [{"charges": "-1/-2", "above_valence_band_eV": null, "below_conduction_band_eV": null}, {"charges": "-2/-3", "above_valence_band_eV": 0.55, "below_conduction_band_eV": 2.46, "kind": "hole localised at the defect"}], "formation_energy_with_fermi_level_at_valence_band_top_eV": {"-1": null, "-2": 4.74, "-3": 5.29}, "formation_energy_with_fermi_level_in_mid_gap_eV": 0.77, "growth_for_these_energies": {"favours_the_defect": "most", "chemical_potentials_from_elements_at_0_K_eV": {"Rh": -1.23}, "in_equilibrium_with": ["O₂ gas at 1000 K and 1 bar", "solid Sr₅Ta₄O₁₅ from the Materials Project", "solid Sr₄RhTaO₈ (structure by analogy)"]}, "opposite_growth": {"chemical_potentials_from_elements_at_0_K_eV": {"Rh": 0.0}, "in_equilibrium_with": ["elemental Rh"], "adds_to_formation_energy_eV": 1.23}, "unpaired_electrons": {"-2": 1, "-3": 0}, "capture_of_a_carrier": {"charge_before": -2, "captures": "electron", "zero_phonon_line_eV": 2.46, "relaxation_energy_eV": 0.45, "mean_phonon_energy_meV": 84, "huang_rhys_factor": 5.3, "classical_barrier_to_nonradiative_capture_eV": 2.28, "emission_peak_if_radiative_eV": 2.02, "emission_width_at_300_K_eV": 0.47}}, "ground_state": {"method": "r²SCAN", "program": "our DFT code", "energy_above_hull_meV_per_atom": 0, "magnetic_order": "none"}, "notes_on_the_results": {"notes": ["Aligned by the mean electrostatic potential, HSE06's valence-band top lies 0.98 eV below r²SCAN's, and its conduction-band bottom 0.54 eV above r²SCAN's, whose gap is 1.50 eV with the supercell's settings. These values leave out spin–orbit coupling, which narrows the ground state's gap by 0.04 eV. Unless it is said below, a deep level stays put while those edges move, so its depth changes by that edge's shift.", "The level (−1/−2) isn't given: a further hole may well be held like the one before it, but this method can't show how deeply. At the level (−2/−3) the hole is localised on a single Rh (one with 6 O neighbours). Its energy is taken from the orbital that it empties, in the distorted cell with that orbital filled, since r²SCAN would spread it out, and moves with the valence-band top from r²SCAN to HSE06. It isn't known whether the defect can turn positive.", "At a charge of −3, its 6 nearest O (at first 2.03 Å away) move about 0.15 Å outwards. At a charge of −2 the defect has the localised hole. 55% of its orbital is on one Rh, with 6% on one O nearby. The Rh's 6 bonds to O, of 2.02 Å, shorten by between 0.01 and 0.05 Å.", "At a charge of −2 the defect can capture an electron from the conduction-band bottom, which frees 2.46 eV. The atoms then move, by 1.0 amu^½ Å in mass-weighted distance, and give 0.45 eV to phonons, so the emission peaks at 2.02 eV. Of that relaxation, 0.25 eV is the correction for the cell's size, mostly for the ions' polarisation beyond it. The motion and its forces are only those within the cell. By the forces that set off that motion, the phonons' mean energy is 84 meV, and so the Huang–Rhys factor is 5.3. That makes the band 0.46 eV wide at half its height in the cold, and 0.47 eV at 300 K. The two states' parabolas cross 2.3 eV up, which is the classical barrier to capture without light. Any error in HSE06's gap passes into these energies. Stiff modes rule the phonons' mean energy, so the Huang–Rhys factor is a lower bound. The electron is taken from its band's edge, though by this method it first traps itself in this crystal, by 0.18 eV, which would lower the zero-phonon line by as much. In our tests in GaN, this method's emission peaks were 0.15 to 0.9 eV too low.", "By this method a hole also traps itself in the perfect crystal, by 0.22 eV, so no more than the rest of its depth binds it to the defect. Whether a charge more positive than −1 is stable isn't known, since that turns on an energy that this method can't give.", "These numbers aren't settled, and are only for information. With the Fermi level at the valence-band top, the formation energy came out at 5.30 eV at a charge of +1, 4.41 eV or less at 0 and 4.50 eV or less at −1. A bound isn't a run's energy, but that of the next charge with a weakly bound carrier added.", "O₂ is taken as no richer than at 1000 K and 1 bar, and all else is at 0 K. With the Fermi level less than 1.25 eV below the conduction-band bottom its energy is below zero, so it would form until it had pushed the Fermi level back.", "Another form of this crystal is 1 meV per atom lower, so this one may be unstable to a distortion that this supercell can't hold."]}, "run_times": {"this_property": ["Our DFT code, HSE06 single point with band energies (10 atoms, 4×4×4 k-mesh, bands at 3 k-points): 24 s on 16 vCPUs (AMD EPYC).", "Our DFT code, r²SCAN single point with band energies (10 atoms, 6×6×6 k-mesh, bands at 4 k-points): 12 s on 4 vCPUs (AMD EPYC).", "Our DFT code, r²SCAN DFPT Γ-point phonons, permittivity and Born charges with their ground state (10 atoms, 5×5×5 k-mesh, further k-points of its own for the field's response): 26 s on 16 vCPUs (AMD EPYC).", "pydefect, finite-size charge corrections, 32 runs: 1 to 3 s each on 4 vCPUs (AMD EPYC), summing to 69 s.", "Its runs, timed or not, include those on the perfect crystal, and any on an element, but not those behind its hull of competing phases."]}}